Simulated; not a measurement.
{"formula": "LiSrAlF6", "space_group": "P-31c", "property": "relaxed structure and ground state", "method": {"name": "PBE", "program": "dft", "in_general": "The crystal is relaxed with density functional theory in a plane-wave PAW code, using PBE, a GGA functional, with spin. DFT starts from a learned potential's guess (PET-MAD or PET-OMat) where that lies near the starting structure, and from the starting structure too where the guess goes far. A few collinear magnetic orders are tried wherever a moment survives, and the relaxation keeps the starting symmetry unless such an order lowers it. All this is at 0 K, for perfectly ordered crystals, without zero-point energy, spin–orbit coupling, a Hubbard U or long-range dispersion forces."}, "structure": {"cell": {"a": 5.158, "c": 10.353}, "sites": [["Li", "2c", "1/3", "2/3", 0.25], ["Sr", "2b", 0, 0, 0], ["Al", "2d", "2/3", "1/3", 0.25], ["F", "12i", 0.0315, 0.3861, 0.6487]], "relaxed_in": "PBE", "starting_structure": "a calculated one from the Materials Project", "before_relaxation": {"space_group": "P-31c", "cell": {"a": 5.04, "c": 10.247}, "sites": [["Li", "2c", "1/3", "2/3", 0.25], ["Sr", "2b", 0, 0, 0], ["Al", "2d", "2/3", "1/3", 0.25], ["F", "12i", 0.0279, 0.3861, 0.649]]}}, "values": {"volume_Å3_per_atom": 13.25, "density_g_per_cm3": 3.28, "formation_energy_eV_per_atom": -3.575, "band_gap_eV": 7.33, "least_direct_gap_eV": 7.36, "magnetic_order": "none"}, "notes_on_the_results": {"notes": ["Relaxed LiSrAlF₆: space group P-31c, 18 atoms in the primitive cell, 13.25 Å³ per atom, 3.28 g/cm³", "Neighbours: Li has 6 F at 2.05 Å [LiF₆ octahedron, angles 75 to 96°]. Sr has 6 F at 2.46 Å [SrF₆ octahedron, angles 85 to 95°]. Al has 6 F at 1.83 Å [AlF₆ octahedron, angles 85 to 94°]. F has 1 Al at 1.83 Å, 1 Li at 2.05 Å and 1 Sr at 2.46 Å. The shortest Li–Al distance is 2.98 Å, Li–Sr 3.95 Å and Sr–Al 3.95 Å.", "Formation energy: −3.575 eV per atom, from bcc Li (space group Im-3m), fcc Sr (space group Fm-3m), fcc Al (space group Fm-3m) and F₂ molecules.", "Magnetism: no moments survive from a start with parallel spins.", "Band gap (PBE): 7.33 eV, indirect, from a point near k = (0.22, 0.23, 0.38) to Γ. The least direct gap is 7.36 eV, at Γ. Here k is in the reciprocal axes of the conventional cell."]}, "run_times": {"this_calculation": ["PBE single point, 2 runs (18 atoms): 23 s (48 k-points, spin-polarised) and 31 s (196 k-points) on 4 vCPUs (Intel Xeon).", "PBE relaxation (18 atoms, 48 k-points, 6 steps): 26 s on 4 vCPUs (Intel Xeon).", "PBE single point with band energies, 3 runs (18 atoms, 48 k-points): from 13 s (bands at 24 k-points) to 30 s (bands at 36 k-points) on 4 vCPUs (Intel Xeon), summing to 60 s.", "Together these used 9.3 vCPU-minutes."]}}